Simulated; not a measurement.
{"formula": "GeS2", "space_group": "I4_1/acd", "property": "point defect", "of": {"defect": "F on S's site", "site": ["S", "16d", 0, 0.25, 0.0137]}, "method": {"name": "DD-RSH-CAM supercell at one k-point, with the atoms held where r²SCAN+rVV10 left them after a search in PBEsol, and corrected for its size", "program": "VASP 6.6.1, with our DFT code for the band gap and the permittivities, and pydefect 0.10.1 for the correction", "known_error": "Seventeen donors' levels were 0.19 eV from measured ones on average, but the six deeper than 0.1 eV were 0.4 off and the worst 1.7."}, "notes": ["Only the nearest neighbours are listed, so longer bonds may be left out.", "The remaining notes are on the crystal's structure and ground state.", "The gap in r²SCAN+rVV10 is typically 20 to 30% too narrow, by our tests."], "caution": "Some of these results are doubtful; see the notes after them.", "values": {"host_band_gap_eV": 4.12, "stable_charges": [1, 0, -1], "transition_levels": [{"charges": "+1/0", "above_valence_band_eV": 2.24, "below_conduction_band_eV": 1.88}, {"charges": "0/-1", "above_valence_band_eV": 2.41, "below_conduction_band_eV": 1.7}]}, "structure": {"origin_choice": 2, "cell": {"a": 11.046, "c": 18.837}, "sites": [["Ge", "32g", 0.0943, 0.1247, 0.3109], ["S", "16d", 0, 0.25, 0.0137], ["S", "16e", 0.2125, 0, 0.25], ["S", "32g", 0.0307, 0.0136, 0.8759]], "relaxed_in": "r²SCAN+rVV10", "starting_structure": "a calculated one from the Materials Project"}, "ground_state": {"method": "r²SCAN+rVV10", "program": "our DFT code", "energy_above_hull_meV_per_atom": 0, "magnetic_order": "none"}, "notes_on_the_results": {"notes": ["Charges from +1 to −1 were calculated, in a supercell of 48 atoms whose images lie 11.0 Å apart. There, at one mean-value k-point, away from Γ, VASP relaxed twelve defect structures with PBEsol, and then, with r²SCAN+rVV10, the best at each charge that the defect held. A relaxation stops, often at its first step in the second functional, once it is predicted to gain under 4 meV more in the first or 8 meV in the second, and that gain is counted. One that runs out of steps may have up to 50 meV left. The size correction (after Kumagai and Oba) uses a static permittivity of 6.4 to 6.8 by axis. Of three sites it is on the one that is lowest at a charge of +1, by 0.00 and 0.23 eV in PBEsol. Its other charges were started only there, and on another site its levels may differ.", "VASP then ran DD-RSH-CAM on three of the defect's structures and on the perfect cell, with the atoms held. Those are the states that were stable in r²SCAN or might become so, and the hybrid hasn't tested any other charge. The valence-band top is the perfect cell's highest level, moved by r²SCAN's step from its k-point to the true top, and the gap of 4.1 eV is DD-RSH-CAM's by our DFT code. DD-RSH-CAM's share of exact exchange falls from 100% at short range to 20% at long range, which is the inverse of the crystal's electronic permittivity, and is half way between at 0.4 Å.", "As the Fermi level rises through the gap, the defect's charge goes from +1 to 0, then −1. (+1/0) lies 2.24 eV above the valence-band top and 1.88 eV below the conduction-band bottom. (0/−1) lies 2.41 eV above the valence-band top and 1.70 eV below the conduction-band bottom.", "Counting from the valence-band top, the study from r²SCAN+rVV10's energies, in HSE06's gap of 3.4 eV, has (+1/0) at 1.64 eV; (0/−1) at 2.02 eV. That puts (+1/0) 1.71 eV and (0/−1) 1.33 eV below HSE06's conduction-band bottom.", "At a charge of +1, it has 2 Ge at 2.00 Å, where S had 2 Ge at 2.23 Å, and lies 0.8 Å off the site. At a charge of 0, with one unpaired electron and 63% of the atoms' spin on one Ge and one S, it has 1 Ge at 1.80 Å, where S had 2 Ge at 2.23 Å (of which 1 Ge is now 2.59 Å away), and lies 0.7 Å off the site. At a charge of −1, it has 1 Ge at 1.82 Å, where S had 2 Ge at 2.23 Å (of which 1 Ge is now 2.95 Å away), and lies 0.9 Å off the site.", "At a charge of 0, DD-RSH-CAM leaves a force of 1.3 eV/Å, net of any in the perfect cell, on an atom, so that state might gain up to some tenths of an eV by relaxing.", "The charge 0 is stable by only 0.08 eV, which is within this method's error, so it may not be stable at all.", "Another form of this crystal is 2 meV per atom lower, so this one may be unstable to a distortion that this supercell can't hold."]}, "run_times": {"this_property": ["Our DFT code, r²SCAN DFPT permittivity and Born charges with their ground state (48 atoms, 16 k-points, further k-points of its own for the field's response): 49 s on 16 vCPUs (AMD EPYC).", "Our DFT code, RPA@r²SCAN dielectric matrix at one q-point with its ground state (48 atoms, 1 k-point, 4,794 empty bands, 100 eV screening cutoff): 13 min on 16 vCPUs (AMD EPYC).", "Our DFT code, DD-RSH-CAM single point (48 atoms, 9 k-points): 3.5 min on 32 vCPUs (AMD EPYC).", "Our DFT code, DD-RSH-CAM's screened stand-in single point with band energies (48 atoms, 9 k-points, bands at 2 k-points): 5.8 min on 32 vCPUs (AMD EPYC).", "Our DFT code, r²SCAN single point (48 atoms, 2×2×2 k-mesh): 22 s on 4 vCPUs (AMD EPYC).", "Our DFT code, r²SCAN single point (48 atoms, 32 k-points): 20 s on 16 vCPUs (AMD EPYC).", "Our DFT code, r²SCAN single point with band energies, 4 runs (48 atoms): from 15 s (16 k-points, bands at 4 k-points) to 40 s (2×2×2 k-mesh, bands at 31 k-points) on 16 vCPUs (AMD EPYC), summing to 99 s.", "Our DFT code, HSE06 single point with band energies (48 atoms, 9 k-points, bands at 2 k-points): 3.8 min on 32 vCPUs (AMD EPYC).", "Our DFT code, r²SCAN DFPT Γ-point phonons, permittivity and Born charges with their ground state (48 atoms, 16 k-points, further k-points of its own for the field's response): 4.5 min on 16 vCPUs (AMD EPYC).", "pydefect, finite-size charge corrections, 13 runs: 2 to 3 s each on 4 vCPUs, summing to 30 s.", "Its runs, timed or not, include those on the perfect crystal, and the semilocal search for the defect's structures."]}}